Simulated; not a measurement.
{"formula": "Ca2V(PO4)(P2O7)", "space_group": "P2_1/c", "property": "electronic permittivity and Born charges", "method": {"name": "HSE06 perturbation theory, with the ions held, on the structure from r²SCAN+U (U = 1 eV on V), in its magnetic order", "program": "dft", "known_error": "In our tests of HSE06 on 15 magnetic insulators, beside four in which it gave no value or didn't finish, the electronic permittivity was typically 6% from the measured one, and no crystal's mean error was much over 10%, except in two compounds of Eu, whose values were 20 and 51% too high."}, "notes": ["The indices and the reflectance, at normal incidence, hold well below the gap and above the vibrations, and the polarisability is by Clausius and Mossotti's relation. A single permittivity is a mean over directions, and the single index and the reflectance follow from the mean electronic permittivity. The principal indices are listed lowest first, and the birefringence is their spread.", "Tensors have x along a and y in the plane of a and b, and a Born tensor is that of the atom at its site's listed position, with a row for each direction of the field. An element's sites are numbered in the structure's order.", "The structure's stability wasn't tested in HSE06.", "The remaining notes are on the crystal's structure and ground state.", "In our tests on oxides, the gap in r²SCAN with a U missed measured ones by 0.5 eV on average, and was about as often too wide as too narrow.", "r²SCAN+U can choose the wrong magnetic order, or give one to a crystal that really has none."], "caution": "The crystal's structure or ground state is in some doubt; see the notes after the results.", "structure": {"cell": {"a": 6.407, "b": 6.64, "c": 19.055, "beta": 99.13}, "sites": [["Ca", "4e", 0.1664, 0.1469, 0.0779], ["Ca", "4e", 0.1678, 0.0089, 0.7716], ["V", "4e", 0.446, 0.6457, 0.1225], ["P", "4e", 0.0716, 0.1573, 0.4112], ["P", "4e", 0.3156, 0.5085, 0.7264], ["P", "4e", 0.3292, 0.7031, 0.9509], ["O", "4e", 0.027, 0.1714, 0.9584], ["O", "4e", 0.1314, 0.558, 0.126], ["O", "4e", 0.1743, 0.6652, 0.7523], ["O", "4e", 0.1844, 0.1786, 0.2036], ["O", "4e", 0.1914, 0.5076, 0.9651], ["O", "4e", 0.1894, 0.6603, 0.4019], ["O", "4e", 0.226, 0.2082, 0.3603], ["O", "4e", 0.4093, 0.7206, 0.5256], ["O", "4e", 0.4057, 0.5785, 0.6586], ["O", "4e", 0.4811, 0.1272, 0.5829], ["O", "4e", 0.4844, 0.5381, 0.2193]], "relaxed_in": "r²SCAN+U (U = 1 eV on V)", "starting_structure": "a measured one from the Crystallography Open Database"}, "values": {"electronic_permittivity": 2.91, "refractive_index": 1.7, "principal_refractive_indices": [1.687, 1.703, 1.724], "birefringence": 0.037, "reflectance_below_the_gap": 0.068, "electronic_polarisability_Å3_per_formula_unit": 18.6, "electronic_permittivity_tensor": [[2.9, 0, 0], [0, 2.84, 0], [0, 0, 2.97]], "born_charges_e": [{"site": "Ca1", "mean": 2.52, "tensor": [[2.44, 0.1, 0.12], [-0.03, 2.54, -0.23], [0.18, -0.11, 2.59]]}, {"site": "Ca2", "mean": 2.56, "tensor": [[2.6, -0.09, -0.08], [0, 2.71, -0.01], [-0.14, 0.13, 2.37]]}, {"site": "V", "mean": 3.67, "tensor": [[3.25, -0.6, 0.05], [-0.29, 3.56, 0.11], [-0.18, 0.15, 4.21]]}, {"site": "P1", "mean": 3.62, "tensor": [[4.24, 0.12, 0.09], [-0.21, 3.31, -0.05], [-0.13, 0.15, 3.3]]}, {"site": "P2", "mean": 3.63, "tensor": [[3.54, 0.02, -0.11], [0.03, 3.4, -0.67], [0.46, -0.23, 3.94]]}, {"site": "P3", "mean": 3.66, "tensor": [[3.68, -0.08, -0.07], [-0.48, 3.33, -0.15], [0.17, 0.58, 3.96]]}, {"site": "O1", "mean": -1.68, "tensor": [[-1.37, -0.27, 0.12], [-0.26, -1.87, 0.5], [0.06, 0.45, -1.8]]}, {"site": "O2", "mean": -1.75, "tensor": [[-2.67, 0.28, -0.45], [0.17, -1.25, 0.13], [-0.4, 0.19, -1.34]]}, {"site": "O3", "mean": -1.68, "tensor": [[-1.82, 0.38, 0.17], [0.36, -1.95, -0.15], [0.09, -0.19, -1.28]]}, {"site": "O4", "mean": -1.74, "tensor": [[-1.52, 0.38, -0.08], [0.41, -2.01, 0.08], [-0.13, 0.11, -1.68]]}, {"site": "O5", "mean": -1.76, "tensor": [[-1.72, -0.87, -0.23], [-0.77, -2.2, -0.36], [-0.25, -0.51, -1.36]]}, {"site": "O6", "mean": -1.61, "tensor": [[-1.67, -0.29, -0.21], [-0.54, -1.56, -0.55], [-0.28, -0.32, -1.59]]}, {"site": "O7", "mean": -1.77, "tensor": [[-2.55, -0.03, 0.47], [0.04, -1.22, 0.27], [0.52, 0.22, -1.54]]}, {"site": "O8", "mean": -1.83, "tensor": [[-1.11, -0.09, -0.19], [-0.07, -1.25, 0.11], [-0.19, 0.01, -3.12]]}, {"site": "O9", "mean": -1.99, "tensor": [[-1.52, -0.57, 0.39], [-0.58, -2.2, 0.78], [0.42, 0.74, -2.24]]}, {"site": "O10", "mean": -1.86, "tensor": [[-2.04, -0.57, 0.48], [-0.48, -1.99, 0.44], [0.47, 0.65, -1.54]]}, {"site": "O11", "mean": -2.0, "tensor": [[-1.76, 0.22, -0.47], [0.29, -1.35, 0.82], [-0.69, 0.71, -2.88]]}]}, "ground_state": {"method": "r²SCAN+U", "program": "dft", "energy_above_hull_meV_per_atom": 0, "magnetic_order": "ferromagnetic", "kind_of_order_is_decided_in_this_method": false}, "notes_on_the_results": {"notes": ["The remaining notes are on the crystal's structure and ground state.", "The magnetic order is undecided, since the lowest states are too close to rank with confidence."]}, "run_times": {"this_property": ["HSE06 single point (68 atoms, 9 k-points, spin-polarised): 41 min on 16 vCPUs (Intel Xeon).", "HSE06 DFPT permittivity and Born charges with their ground state (68 atoms, 9 k-points, further k-points of its own for the field's response, spin-polarised): 33 min on 32 vCPUs (Intel Xeon).", "Together these used 28 vCPU-hours."]}}